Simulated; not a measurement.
{"formula": "DyRu4B4", "space_group": "I4_1/acd", "property": "Bader charges", "method": {"name": "r²SCAN, with Bader's analysis of the density", "program": "our DFT code", "known_error": "In our tests on ten compounds of lanthanides with 4f in the core, our DFT code's charge on the lanthanide was 0.03 to 0.08 e higher than VASP's, and no other element's differed by more."}, "notes": ["A Bader charge is not an oxidation state: in a salt it's usually smaller, and in an alloy it also counts how the atoms share the space.", "Our own script averages the atoms' charges, and gives any maximum of the density on a bond between two like atoms of a non-metal or metalloid to those atoms.", "Electrons between the atoms, as in an electride, count as an atom's unless the density has a maximum there.", "The remaining notes are on the crystal's structure and ground state.", "Dy is calculated as trivalent, with its 4f electrons held in the core, so their moment and levels are left out. Its PAW file is pslibrary's, regenerated with an added f projector that was set by agreement with VASP."], "structure": {"origin_choice": 2, "cell": {"a": 7.441, "c": 14.978}, "sites": [["Dy", "8b", 0, 0.25, 0.125], ["Ru", "32g", 0.1153, 0.1018, 0.4366], ["B", "32g", 0.1411, 0.0828, 0.2936]], "relaxed_in": "r²SCAN", "starting_structure": "a calculated one from the Materials Project"}, "values": {"mean_charges_e": {"Dy": 1.7, "Ru": -0.18, "B": -0.24}, "mean_basin_volumes_Å3": {"Dy": 14.1, "Ru": 14.6, "B": 7.8}}, "ground_state": {"method": "r²SCAN", "program": "our DFT code", "energy_above_hull_meV_per_atom": 0, "magnetic_order_without_4f_moments": "none"}, "run_times": {"this_property": ["Our DFT code, r²SCAN single point with Bader charges (36 atoms, 245 k-points): 36 s on 16 vCPUs (AMD EPYC)."]}}